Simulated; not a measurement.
{"subject": "A step of wet etching: the Si–H bond of Si(SiH₃)F₂–H, attacked in water by ClO⁻, as an oxidant, with 3 further water molecules", "context": "The cluster is a free molecule that stands for one site of silicon, with no lattice to hold it. The etchant is met in alkaline hypochlorite. Clusters and etchants are crossed systematically, so this needn't be a workable etch, and one step's rate isn't a film's etch rate.", "cluster_smiles": "F[Si:1](F)([SiH3])[H:2]", "etchant_smiles": "[O-:3][Cl:4]", "numbered_atoms": "1 is the centre, 2 leaves it, and 3 or an atom like it attacks, and parts from 4. Protons on N, O, S and halogens are free to move, so the names are of the starting forms.", "total_charge": -1, "method": {"search": "A learned potential (OrbMol-v2), with a correction for the solvent that we fitted to DFT, searched at random for the complexes, intermediates and saddles, with protons passing directly or by way of the other molecules. It kept only paths on which the named etchant breaks the named bond, though a water may bind the centre too, and which leave the cluster's other bonds whole. So an attack by another of the molecules, on another bond or on a capping group may be faster. Most of that search ran on a quicker network that we taught to copy the potential, which then refined the lowest. All structures are closed shells, so no path by way of radicals, or of the solid's own electrons and holes, was searched.", "structures_and_vibrations": "B3LYP-D4 in PySCF, in a C-PCM continuum of water with SMD's radii (but at least 2 Å for metals), then converged the lowest candidates, followed each saddle downhill to both its ends by relaxations in short steps, and gave the vibrations, by differences of its forces. Its basis is def2-SVP on H to F, and def2-TZVP on heavier atoms without the main groups' f functions, with diffuse functions on N, chalcogens and halogens. Every structure, vibration and energy here is from DFT or beyond. ", "energies": "Final energies are single points by PySCF, in the def2-TZVPD basis with density fitting, in SMD's continuum of water at 25 °C, with SMD18's radii for Br and I and at least 2 Å for each metal. Elements past Kr have def2's scalar-relativistic core potentials, and there is no other relativity, no spin–orbit coupling and no counterpoise correction. The second continuum is C-PCM, with 1.2 times the van der Waals radii (1.32 Å for H, and at least 2.4 Å for metals) and no surface tensions. The values in a vacuum are on the same structures. There most ions with two or more negative charges don't bind their last electrons, which only the basis holds in. CCSD(T) is a composite estimate of its basis limit in a vacuum, with ωB97M-V's solvation energy added: Hartree–Fock in quadruple zeta, MP2's correlation extrapolated from triple and quadruple zeta (both by PySCF), and Psi4's DLPNO-CCSD(T) less its local MP2 in triple zeta, with its normal cut-offs, but for a tight one on pairs and looser ones on triples. The bases are jun-cc-pV(n+d)Z for H, B to F and Al to Cl, cc-pwCVnZ for the d block, and aug-cc-pwCVnZ less its highest diffuse shell for the heavier p block, with core potentials from Cu on. The d block's outer cores and the heavier p block's d shells are correlated, and other cores are frozen. On 14 small reactions of ours, the local approximation was 0.014 eV (0.6% of their mean size) from canonical CCSD(T) on average, and at most 0.04 eV (3%), and bound every complex a little too weakly.", "charges_and_bond_orders": "Charges, Wiberg's bond orders (both in intrinsic atomic orbitals) and frontier levels are ωB97M-V's in SMD. Atoms are numbered by their lines in that point's own structure, and angles are in degrees.", "free_energies": "A free energy adds to each method's energy the zero-point and thermal terms of a rigid rotor and harmonic oscillator, with Grimme's free-rotor entropy for soft modes, at 1 mol/L. Each state is the lowest arrangement that was found for it, with no symmetry number or entropy of conformers, so values are for one bond. Changes of conformer and of hydrogen bonds, the moves of protons away from an intermediate's centre or within the reactants' and products' complexes, and a metal's uptake of water are all taken to be fast.", "barriers_and_rates": "The barrier is the largest rise in free energy along the path, from the separate reactants, their complex, or any intermediate that is reached before that rise's top. B3LYP-D4, with estimated thermal terms, judges which minima off the path are so reached. But where such a minimum seemed deep enough to raise the barrier, and its way in lay within about 30 kJ/mol of that top, ωB97M-V at 25 °C settles it for all methods. Every method's barrier is along the path that is lowest by ωB97M-V, which needn't be its own lowest. Rates are Eyring's, with no tunnelling or recrossing. The continuum is that of pure water at 25 °C at every temperature, which is a rough stand-in for a hot or concentrated bath, and its own entropy is counted in the energy. Bringing molecules together costs a gas's entropy here, so a barrier from the separate reactants probably grows too fast with temperature, by roughly 15 kJ/mol in 100 K, and these rates give no reliable activation energy."}, "known_errors": "These calculations missed their check against measurements, in every method. On 31 measured rates of molecules in water, ωB97M-V's barriers are 13 kJ/mol (17%) off on average, which is over a hundredfold in rate. It orders 49 of 53 clearly different pairs of molecules' rates rightly, but its differences are about as far off as the measured ones are large. Against 19 etch rates of Si, Ge and their compounds, each taken as one site's barrier, it's 27 kJ/mol (30%) off, and orders only 16 of 21 clear pairs rightly, so it doesn't predict selectivities. Its 22 activation energies are 30 kJ/mol (51%) too low on average. No molecule tested an oxidation, fluoride's attack on Si, or any bond of Si or Ge but Si–O, and nothing tested HfO₂, ZrO₂, a low-k film or any III–V compound but AlN. For Si–Si and Si–H bonds, ωB97M-V's barriers are 4 kJ/mol (5%) off on average against five etch rates of silicon, in baths with no oxidant. The products' complex is the lowest oxidised form that was found, which may lie further steps beyond the last saddle. The search sought only the transfer of the oxidant's O, and not of its Cl, which may be much faster. In our own tests, three new searches in place of the one, with an earlier and less thorough way of following them up, moved 102 barriers by 4 kJ/mol (6%) on average, 13 of them by over 10, and by at most 26. Converging and vibrating the structures again in a triple-zeta basis on every atom moved 21 smaller cases' barriers by 1.2 kJ/mol (1.4%) on average, and by at most 4. The forces leave out the grid's response. Adding it, on a finer grid, moved 34 structures' free energies by 0.3 kJ/mol on average (0.4% of a typical barrier), and by at most 3.", "separate_reactants": {"about": "The zero of every level is the cluster alone at 1 mol/L, and the etchant together with its waters at 1 mol/L, each in the continuum.", "cluster": {"centre": "Si2", "centre's_charge": 1.35, "centre's_neighbours": [{"atoms": "Si2–H5", "group": "H, which leaves", "length_ang": 1.476, "bond_order": 0.89, "charge": -0.18}, {"atoms": "Si2–F1", "group": "F", "length_ang": 1.621, "bond_order": 0.63, "charge": -0.59, "hydrogen_bonds_accepted": 0, "angle_from_the_leaving_atom": 107}, {"atoms": "Si2–F3", "group": "F", "length_ang": 1.621, "bond_order": 0.63, "charge": -0.59, "hydrogen_bonds_accepted": 0, "angle_from_the_leaving_atom": 107}, {"atoms": "Si2–Si4", "group": "SiH₃", "length_ang": 2.346, "bond_order": 0.95, "charge": 0.35, "angle_from_the_leaving_atom": 119}], "highest_filled_eV": -10.514, "lowest_empty_eV": 1.002}, "etchant_with_its_waters": {"molecules": "OCl⁻ + 3 H₂O", "highest_filled_eV": -9.177, "imaginary_modes_counted_as_real_per_cm": ["35i"]}}, "mechanism": "oxidation in several steps", "lowest_path_found": [{"point": "the reactants' complex", "molecules": "Si₂H₄F₂ + OCl⁻ + 3 H₂O", "free_energy_at_25_C_kJ_per_mol": {"ωB97M-V": 25.7, "PBE0-D3(BJ)": 31.7, "r²SCAN-D4": 26.2, "LC-ωPBE-D3(BJ)": 30.3, "CCSD(T)": 34.0, "ωB97M-V in C-PCM": 21.2}, "energy_without_thermal_terms_by_ωB97M-V_kJ_per_mol": -35.9, "centre": "Si2", "centre's_charge": 1.3, "centre's_neighbours": [{"atoms": "Si2–H5", "group": "H, which leaves", "length_ang": 1.467, "bond_order": 0.88, "charge": -0.18}, {"atoms": "Si2–F1", "group": "F", "length_ang": 1.648, "bond_order": 0.58, "charge": -0.61, "hydrogen_bonds_accepted": 0, "angle_from_the_leaving_atom": 102}, {"atoms": "Si2–F3", "group": "F", "length_ang": 1.634, "bond_order": 0.6, "charge": -0.6, "hydrogen_bonds_accepted": 0, "angle_from_the_leaving_atom": 108}, {"atoms": "Si2–Si4", "group": "SiH₃", "length_ang": 2.336, "bond_order": 0.95, "charge": 0.36, "angle_from_the_leaving_atom": 128}]}, {"point": "held point 1", "what": "No lower saddle was found for this part, in which Si2–O6 forms. In its place this is the structure relaxed with Si2–O6 held apart, from which DFT falls to the bonded side when it's let go.", "force_left_on_that_bond_eV_per_ang": 0.13, "free_energy_at_25_C_kJ_per_mol": {"ωB97M-V": 33.8, "PBE0-D3(BJ)": 39.5, "r²SCAN-D4": 33.9, "LC-ωPBE-D3(BJ)": 39.0, "CCSD(T)": 41.5, "ωB97M-V in C-PCM": 29.8}, "energy_without_thermal_terms_by_ωB97M-V_kJ_per_mol": -31.2, "centre": "Si2", "centre's_charge": 1.31, "centre's_neighbours": [{"atoms": "Si2–H5", "group": "H, which leaves", "length_ang": 1.468, "bond_order": 0.88, "charge": -0.18}, {"atoms": "Si2–F1", "group": "F", "length_ang": 1.648, "bond_order": 0.58, "charge": -0.61, "hydrogen_bonds_accepted": 0, "angle_from_the_leaving_atom": 102}, {"atoms": "Si2–F3", "group": "F", "length_ang": 1.631, "bond_order": 0.61, "charge": -0.59, "hydrogen_bonds_accepted": 0, "angle_from_the_leaving_atom": 109}, {"atoms": "Si2–Si4", "group": "SiH₃", "length_ang": 2.337, "bond_order": 0.95, "charge": 0.35, "angle_from_the_leaving_atom": 126}, {"atoms": "Si2–O6", "group": "O(Cl)", "length_ang": 3.366, "bond_order": 0, "charge": -0.77, "hydrogen_bonds_accepted": 2, "angle_from_the_leaving_atom": 69}]}, {"point": "intermediate 1", "what": "an adduct", "molecules": "Si₂H₄OClF₂⁻ + 3 H₂O", "free_energy_at_25_C_kJ_per_mol": {"ωB97M-V": -16.6, "PBE0-D3(BJ)": -13.3, "r²SCAN-D4": -21.9, "LC-ωPBE-D3(BJ)": -8.9, "CCSD(T)": -11.0, "ωB97M-V in C-PCM": -19.3}, "energy_without_thermal_terms_by_ωB97M-V_kJ_per_mol": -85.4, "centre": "Si2", "centre's_charge": 1.32, "centre's_neighbours": [{"atoms": "Si2–H5", "group": "H, which leaves", "length_ang": 1.481, "bond_order": 0.86, "charge": -0.22}, {"atoms": "Si2–F1", "group": "F", "length_ang": 1.666, "bond_order": 0.56, "charge": -0.59, "hydrogen_bonds_accepted": 1, "angle_from_the_leaving_atom": 111}, {"atoms": "Si2–F3", "group": "F", "length_ang": 1.723, "bond_order": 0.47, "charge": -0.66, "hydrogen_bonds_accepted": 0, "angle_from_the_leaving_atom": 92}, {"atoms": "Si2–Si4", "group": "SiH₃", "length_ang": 2.371, "bond_order": 0.87, "charge": 0.29, "angle_from_the_leaving_atom": 129}, {"atoms": "Si2–O6", "group": "O(Cl)", "length_ang": 1.821, "bond_order": 0.5, "charge": -0.72, "hydrogen_bonds_accepted": 1, "angle_from_the_leaving_atom": 92}]}, {"point": "saddle 1", "what": "Between the two ends of its descents, H5–O6 forms, Si2–H5 breaks and O6–Cl7 breaks.", "unstable_mode_per_cm": "422i", "that_mode_mostly_changes": ["H5–O6", "O6–Cl7"], "free_energy_at_25_C_kJ_per_mol": {"ωB97M-V": 40.2, "PBE0-D3(BJ)": 23.7, "r²SCAN-D4": -7.1, "LC-ωPBE-D3(BJ)": 62.9, "CCSD(T)": 34.9, "ωB97M-V in C-PCM": 36.8}, "energy_without_thermal_terms_by_ωB97M-V_kJ_per_mol": -22.8, "centre": "Si2", "centre's_charge": 1.41, "centre's_neighbours": [{"atoms": "Si2–H5", "group": "H, which leaves", "length_ang": 1.587, "bond_order": 0.55, "charge": -0.18}, {"atoms": "Si2–F1", "group": "F", "length_ang": 1.679, "bond_order": 0.51, "charge": -0.61, "hydrogen_bonds_accepted": 1, "angle_from_the_leaving_atom": 164}, {"atoms": "Si2–F3", "group": "F", "length_ang": 1.646, "bond_order": 0.58, "charge": -0.61, "hydrogen_bonds_accepted": 0, "angle_from_the_leaving_atom": 93}, {"atoms": "Si2–Si4", "group": "SiH₃", "length_ang": 2.356, "bond_order": 0.89, "charge": 0.28, "angle_from_the_leaving_atom": 92}, {"atoms": "Si2–O6", "group": "O(Cl)", "length_ang": 1.699, "bond_order": 0.66, "charge": -0.66, "hydrogen_bonds_accepted": 1, "angle_from_the_leaving_atom": 66}], "other_changing_bonds": [{"atoms": "H5–O6", "length_ang": 1.799, "bond_order": 0.17}, {"atoms": "O6–Cl7", "length_ang": 1.947, "bond_order": 0.74}]}, {"point": "the products' complex", "molecules": "Si₂H₄OF₂ + Cl⁻ + 3 H₂O", "free_energy_at_25_C_kJ_per_mol": {"ωB97M-V": -420.1, "PBE0-D3(BJ)": -412.2, "r²SCAN-D4": -419.6, "LC-ωPBE-D3(BJ)": -415.5, "CCSD(T)": -420.4, "ωB97M-V in C-PCM": -429.3}, "energy_without_thermal_terms_by_ωB97M-V_kJ_per_mol": -497.7, "centre": "Si2", "centre's_charge": 1.62, "centre's_neighbours": [{"atoms": "Si2–H5", "group": "H(O), which leaves", "length_ang": 2.317, "bond_order": 0, "charge": 0.37}, {"atoms": "Si2–F1", "group": "F", "length_ang": 1.622, "bond_order": 0.61, "charge": -0.58, "hydrogen_bonds_accepted": 0}, {"atoms": "Si2–F3", "group": "F", "length_ang": 1.624, "bond_order": 0.61, "charge": -0.6, "hydrogen_bonds_accepted": 0}, {"atoms": "Si2–Si4", "group": "SiH₃", "length_ang": 2.331, "bond_order": 0.92, "charge": 0.33}, {"atoms": "Si2–O6", "group": "OH", "length_ang": 1.618, "bond_order": 0.81, "charge": -0.92, "hydrogen_bonds_accepted": 0}]}], "barrier": {"at_25_C_kJ_per_mol": {"ωB97M-V": 56.8, "PBE0-D3(BJ)": 48.8, "r²SCAN-D4": 46.7, "LC-ωPBE-D3(BJ)": 74.6, "CCSD(T)": 45.9, "ωB97M-V in C-PCM": 56.1}, "range_over_the_methods_kJ_per_mol": 28.7, "that_range_as_percent_of_ωB97M-V's_barrier": 51, "by_ωB97M-V_it_runs": "from intermediate 1 to saddle 1", "its_parts_by_ωB97M-V_kJ_per_mol": {"energy_in_a_vacuum": 64.6, "the_continuum": -2.0, "zero_point_energy": -6.1, "thermal_enthalpy": -0.3, "minus_T_times_entropy": 0.6}, "the_same_rise_by_the_structures'_B3LYP-D4_kJ_per_mol": 32.6}, "rates": [{"celsius": 25, "barrier_by_ωB97M-V_kJ_per_mol": 56.8, "log10_of_the_rate_per_second_with_1_mol_per_L_of_etchant": {"ωB97M-V": 2.8, "PBE0-D3(BJ)": 4.2, "r²SCAN-D4": 4.6, "LC-ωPBE-D3(BJ)": -0.3, "CCSD(T)": 4.7, "ωB97M-V in C-PCM": 3.0}, "log10_of_the_dilute_rate_constant_from_the_separate_reactants_by_ωB97M-V_L_per_mol_s": 5.7}, {"celsius": 80, "barrier_by_ωB97M-V_kJ_per_mol": 57.0, "log10_of_the_rate_per_second_with_1_mol_per_L_of_etchant": {"ωB97M-V": 4.4, "PBE0-D3(BJ)": 5.5, "r²SCAN-D4": 6.0, "LC-ωPBE-D3(BJ)": 1.9, "CCSD(T)": 5.2, "ωB97M-V in C-PCM": 4.5}}], "another_path": {"mechanism": "oxidation in several steps", "points": ["the reactants' complex", {"point": "saddle 2", "what": "Between the two ends of its descents, Si2–O8 forms.", "unstable_mode_per_cm": "62i", "that_mode_mostly_changes": ["Si2–O8"], "free_energy_at_25_C_kJ_per_mol": {"ωB97M-V": 26.6, "PBE0-D3(BJ)": 31.8, "r²SCAN-D4": 27.0, "LC-ωPBE-D3(BJ)": 30.5, "CCSD(T)": 35.0, "ωB97M-V in C-PCM": 22.5}, "energy_without_thermal_terms_by_ωB97M-V_kJ_per_mol": -37.2, "centre": "Si2", "centre's_charge": 1.3, "centre's_neighbours": [{"atoms": "Si2–H5", "group": "H, which leaves", "length_ang": 1.467, "bond_order": 0.88, "charge": -0.19}, {"atoms": "Si2–F1", "group": "F", "length_ang": 1.661, "bond_order": 0.56, "charge": -0.62, "hydrogen_bonds_accepted": 0, "angle_from_the_leaving_atom": 100}, {"atoms": "Si2–F3", "group": "F", "length_ang": 1.635, "bond_order": 0.6, "charge": -0.6, "hydrogen_bonds_accepted": 0, "angle_from_the_leaving_atom": 110}, {"atoms": "Si2–Si4", "group": "SiH₃", "length_ang": 2.337, "bond_order": 0.95, "charge": 0.34, "angle_from_the_leaving_atom": 129}, {"atoms": "Si2–O8", "group": "OH₂", "length_ang": 2.391, "bond_order": 0.18, "charge": -0.78, "hydrogen_bonds_accepted": 0, "angle_from_the_leaving_atom": 79}]}, {"point": "intermediate 2", "what": "an adduct", "molecules": "Si₂H₆OF₂ + OCl⁻ + 2 H₂O", "free_energy_at_25_C_kJ_per_mol": {"ωB97M-V": 14.7, "PBE0-D3(BJ)": 13.4, "r²SCAN-D4": 7.9, "LC-ωPBE-D3(BJ)": 15.1, "CCSD(T)": 24.2, "ωB97M-V in C-PCM": 8.5}, "energy_without_thermal_terms_by_ωB97M-V_kJ_per_mol": -51.5, "centre": "Si2", "centre's_charge": 1.31, "centre's_neighbours": [{"atoms": "Si2–H5", "group": "H, which leaves", "length_ang": 1.48, "bond_order": 0.86, "charge": -0.22}, {"atoms": "Si2–F1", "group": "F", "length_ang": 1.729, "bond_order": 0.47, "charge": -0.66, "hydrogen_bonds_accepted": 0, "angle_from_the_leaving_atom": 92}, {"atoms": "Si2–F3", "group": "F", "length_ang": 1.657, "bond_order": 0.57, "charge": -0.61, "hydrogen_bonds_accepted": 0, "angle_from_the_leaving_atom": 115}, {"atoms": "Si2–Si4", "group": "SiH₃", "length_ang": 2.352, "bond_order": 0.92, "charge": 0.3, "angle_from_the_leaving_atom": 127}, {"atoms": "Si2–O10", "group": "OH₂", "length_ang": 1.884, "bond_order": 0.44, "charge": -0.77, "hydrogen_bonds_accepted": 0, "angle_from_the_leaving_atom": 87}]}, {"point": "held point 2", "what": "No lower saddle was found for this part, in which Si2–O6 forms and Si2–O8 breaks. In its place this is the structure relaxed with Si2–O6 held apart, from which DFT falls to the bonded side when it's let go.", "force_left_on_that_bond_eV_per_ang": 0.08, "free_energy_at_25_C_kJ_per_mol": {"ωB97M-V": 33.6, "PBE0-D3(BJ)": 39.4, "r²SCAN-D4": 33.3, "LC-ωPBE-D3(BJ)": 38.9, "CCSD(T)": 42.0, "ωB97M-V in C-PCM": 30.0}, "energy_without_thermal_terms_by_ωB97M-V_kJ_per_mol": -33.7, "centre": "Si2", "centre's_charge": 1.3, "centre's_neighbours": [{"atoms": "Si2–H5", "group": "H, which leaves", "length_ang": 1.469, "bond_order": 0.88, "charge": -0.18}, {"atoms": "Si2–F1", "group": "F", "length_ang": 1.662, "bond_order": 0.56, "charge": -0.61, "hydrogen_bonds_accepted": 0, "angle_from_the_leaving_atom": 100}, {"atoms": "Si2–F3", "group": "F", "length_ang": 1.631, "bond_order": 0.61, "charge": -0.59, "hydrogen_bonds_accepted": 0, "angle_from_the_leaving_atom": 110}, {"atoms": "Si2–Si4", "group": "SiH₃", "length_ang": 2.337, "bond_order": 0.95, "charge": 0.35, "angle_from_the_leaving_atom": 127}, {"atoms": "Si2–O6", "group": "O(Cl)", "length_ang": 3.367, "bond_order": 0, "charge": -0.79, "hydrogen_bonds_accepted": 2, "angle_from_the_leaving_atom": 64}, {"atoms": "Si2–O8", "group": "OH₂", "length_ang": 2.448, "bond_order": 0.17, "charge": -0.77, "hydrogen_bonds_accepted": 0, "angle_from_the_leaving_atom": 78}]}, "intermediate 1", "saddle 1", "the products' complex"], "barrier_at_25_C_kJ_per_mol": {"ωB97M-V": 56.8, "PBE0-D3(BJ)": 48.6, "r²SCAN-D4": 46.0, "LC-ωPBE-D3(BJ)": 74.6, "CCSD(T)": 45.9, "ωB97M-V in C-PCM": 56.1}}, "other_minima": [{"point": "intermediate 3", "what": "an adduct", "molecules": "Si₂H₅OF₂⁻ + HOCl + 2 H₂O", "free_energy_at_25_C_kJ_per_mol": {"ωB97M-V": -13.8, "PBE0-D3(BJ)": -9.3, "r²SCAN-D4": -12.8, "LC-ωPBE-D3(BJ)": -11.8, "CCSD(T)": -2.4, "ωB97M-V in C-PCM": -17.9}, "energy_without_thermal_terms_by_ωB97M-V_kJ_per_mol": -85.6, "centre": "Si2", "centre's_charge": 1.33, "centre's_neighbours": [{"atoms": "Si2–H5", "group": "H, which leaves", "length_ang": 1.487, "bond_order": 0.85, "charge": -0.23}, {"atoms": "Si2–F1", "group": "F", "length_ang": 1.78, "bond_order": 0.41, "charge": -0.64, "hydrogen_bonds_accepted": 1, "angle_from_the_leaving_atom": 89}, {"atoms": "Si2–F3", "group": "F", "length_ang": 1.755, "bond_order": 0.45, "charge": -0.68, "hydrogen_bonds_accepted": 0, "angle_from_the_leaving_atom": 91}, {"atoms": "Si2–Si4", "group": "SiH₃", "length_ang": 2.359, "bond_order": 0.9, "charge": 0.26, "angle_from_the_leaving_atom": 121}, {"atoms": "Si2–O9", "group": "OH", "length_ang": 1.699, "bond_order": 0.67, "charge": -0.88, "hydrogen_bonds_accepted": 1, "angle_from_the_leaving_atom": 117}], "imaginary_modes_counted_as_real_per_cm": ["6i"]}], "ways_into_side_wells": [{"from": "intermediate 2", "to": "intermediate 3", "point": "saddle 3", "what": "Between the two ends of its descents, H14 moves from O8 to O6.", "unstable_mode_per_cm": "469i", "that_mode_mostly_changes": ["O6–H14", "O8–H14"], "free_energy_at_25_C_kJ_per_mol": {"ωB97M-V": 10.3, "PBE0-D3(BJ)": 9.5, "r²SCAN-D4": 3.6, "LC-ωPBE-D3(BJ)": 10.1, "CCSD(T)": 20.4, "ωB97M-V in C-PCM": 4.2}, "energy_without_thermal_terms_by_ωB97M-V_kJ_per_mol": -55.0, "note": "By ωB97M-V, with the thermal terms, it lies under a neighbouring minimum, and so is no barrier from that side.", "centre": "Si2", "centre's_charge": 1.32, "centre's_neighbours": [{"atoms": "Si2–H5", "group": "H, which leaves", "length_ang": 1.481, "bond_order": 0.86, "charge": -0.22}, {"atoms": "Si2–F1", "group": "F", "length_ang": 1.74, "bond_order": 0.47, "charge": -0.67, "hydrogen_bonds_accepted": 0, "angle_from_the_leaving_atom": 91}, {"atoms": "Si2–F3", "group": "F", "length_ang": 1.659, "bond_order": 0.57, "charge": -0.61, "hydrogen_bonds_accepted": 0, "angle_from_the_leaving_atom": 118}, {"atoms": "Si2–Si4", "group": "SiH₃", "length_ang": 2.356, "bond_order": 0.91, "charge": 0.27, "angle_from_the_leaving_atom": 126}, {"atoms": "Si2–O8", "group": "OH₂", "length_ang": 1.859, "bond_order": 0.45, "charge": -0.8, "hydrogen_bonds_accepted": 0, "angle_from_the_leaving_atom": 87}], "other_changing_bonds": [{"atoms": "O6–H14", "length_ang": 1.25, "bond_order": 0.39}, {"atoms": "O8–H14", "length_ang": 1.17, "bond_order": 0.46}]}], "net_reaction": {"about": "That bond's reaction with the neutral reagent, between separate molecules in the continuum with no explicit water, each at 1 mol/L but for water, which is pure. The path's own products may differ from these, as by taking up water. Against eight measured equilibria, ωB97M-V's net reactions are 28 kJ/mol (109%) too favourable for the four in which HF replaces a borate's OH, and 6 (47%) off on average for the rest.", "smiles": "F[SiH](F)[SiH3] + OCl >> Cl + O[Si](F)(F)[SiH3]", "free_energy_at_25_C_kJ_per_mol": {"ωB97M-V": -370.1, "PBE0-D3(BJ)": -364.5, "r²SCAN-D4": -370.4, "LC-ωPBE-D3(BJ)": -374.4, "CCSD(T)": -376.1, "ωB97M-V in C-PCM": -370.8}, "energy_without_thermal_terms_by_ωB97M-V_kJ_per_mol": -375.6}, "other_saddles_or_held_points": {"about": "These are the structures' own B3LYP-D4 energies, with no thermal terms, above the reactants' complex. None is on the paths above.", "list": [{"between": ["the reactants' complex", "intermediate 3"], "is_a_saddle": true, "energy_kJ_per_mol": 15.8, "changing_bonds_ang": ["Si–O 1.89", "O–H 1.33", "O–H 1.22", "O–H 1.20", "O–H 1.11"]}, {"between": ["the products' complex", "intermediate 3"], "is_a_saddle": true, "energy_kJ_per_mol": 23.6, "changing_bonds_ang": ["Si–H 1.60", "H–O 1.77", "O–Cl 1.90"]}, {"between": ["intermediate 3", "intermediate 1"], "is_a_saddle": true, "energy_kJ_per_mol": 32.6, "changing_bonds_ang": ["Si–O 2.19", "Si–O 1.84", "O–H 1.32", "O–H 1.12", "O–H 1.04", "O–H 1.50"]}]}, "starts_in_the_search": 8609, "series": ["Si–H, with F or SiH₃ on the centre, in which what changes is the number of SiH₃ groups on the centre", "Si(SiH₃)–H, with H or F on the centre, in which what changes is the number of F groups on the centre", "Si(SiH₃)F₂–H with each etchant"], "structures_ang": {"the separate cluster": ["F 0.744 1.172 1.769", "Si -0.167 1.025 0.436", "F 0.447 2.118 -0.592", "Si 0.087 -1.126 -0.465", "H -1.520 1.492 0.795", "H -0.664 -1.192 -1.743", "H 1.530 -1.375 -0.700", "H -0.457 -2.113 0.500"], "the reactants' complex": ["F -2.768 -1.684 0.221", "Si -1.631 -0.824 -0.607", "F -2.446 -0.563 -1.999", "Si 0.116 -2.335 -0.955", "H -1.600 0.442 0.133", "O 1.276 1.136 0.485", "Cl 2.973 1.045 0.443", "O 0.462 3.513 1.342", "O 0.169 0.582 -1.815", "O 0.228 -0.904 1.846", "H 1.448 -1.760 -0.669", "H -0.086 -3.547 -0.118", "H 0.081 -2.758 -2.383", "H 0.338 3.424 2.298", "H 0.790 2.616 1.042", "H -0.263 1.388 -2.138", "H 0.658 0.860 -0.977", "H 0.652 -0.127 1.381", "H -0.395 -0.505 2.472"], "held point 1": ["F 1.386 -2.367 1.402", "Si 0.266 -1.954 0.267", "F 0.163 -3.367 -0.542", "Si 1.334 -0.308 -1.002", "H -0.948 -1.780 1.073", "O -0.102 1.261 1.191", "Cl -0.250 0.857 2.838", "O -1.562 -1.331 -1.461", "O -2.355 0.831 -0.037", "O 1.800 3.069 0.952", "H 1.894 -1.000 -2.200", "H 2.483 0.256 -0.249", "H 0.448 0.773 -1.482", "H 2.594 2.573 0.703", "H -2.251 -2.009 -1.402", "H -1.946 -0.531 -1.013", "H -2.544 1.632 -0.546", "H 1.085 2.368 1.048", "H -1.493 1.027 0.462"], "intermediate 1": ["F -0.541 -1.628 1.230", "Si -1.358 -1.427 -0.208", "F -0.677 -2.879 -0.837", "Si -0.324 -0.263 -1.996", "H -2.715 -2.018 -0.140", "O -1.966 0.217 0.286", "Cl -3.088 0.305 1.611", "O 2.352 1.389 0.360", "O -0.194 2.267 0.871", "O 2.288 -1.200 1.369", "H -0.404 1.220 -1.978", "H -0.960 -0.726 -3.263", "H 1.115 -0.639 -2.066", "H 1.433 1.726 0.512", "H 2.471 1.412 -0.602", "H 2.329 -0.292 0.989", "H -0.824 1.536 0.669", "H 1.339 -1.414 1.367", "H -0.279 2.416 1.825"], "saddle 1": ["F -0.897 -1.444 1.605", "Si -1.340 -1.330 -0.010", "F -2.581 -2.400 0.147", "Si -2.021 0.925 0.004", "H -1.363 -1.395 -1.596", "O 0.096 -1.932 -0.691", "Cl 1.638 -2.434 0.387", "O 0.869 0.635 2.550", "O 1.527 0.108 -2.018", "O 2.090 1.597 0.236", "H -3.218 1.068 -0.871", "H -0.941 1.762 -0.585", "H -2.358 1.476 1.346", "H 1.291 0.932 1.712", "H 0.340 -0.142 2.300", "H 1.003 -0.639 -1.659", "H 0.915 0.578 -2.605", "H 1.897 1.077 -0.583", "H 3.053 1.558 0.333"], "the products' complex": ["F -0.957 1.515 1.025", "Si -1.635 0.733 -0.224", "F -2.768 1.809 -0.667", "Si -2.679 -1.247 0.427", "H 0.029 -0.012 -1.653", "O -0.630 0.717 -1.491", "Cl 1.423 -1.469 -2.040", "O 1.905 0.935 1.677", "O 3.128 0.869 -0.793", "O 0.280 -1.233 0.911", "H -4.121 -1.154 0.071", "H -2.568 -1.432 1.893", "H -2.090 -2.393 -0.302", "H 2.360 0.986 0.800", "H 1.179 1.575 1.613", "H 2.632 0.146 -1.246", "H 2.949 1.660 -1.323", "H 0.869 -0.529 1.265", "H 0.695 -1.475 0.056"], "saddle 2": ["F 2.210 -0.024 -2.493", "Si 1.364 -0.737 -1.255", "F 2.153 -2.169 -1.238", "Si -0.772 -0.915 -2.185", "H 1.815 0.089 -0.129", "O -0.747 0.442 1.558", "Cl -2.411 0.361 1.894", "O 0.180 -1.753 0.557", "O 0.565 1.557 3.584", "O -0.297 1.948 -0.619", "H -0.932 -2.309 -2.685", "H -1.858 -0.643 -1.216", "H -0.912 0.003 -3.346", "H -0.222 -0.945 1.025", "H 0.805 -2.139 1.189", "H 0.674 2.487 3.341", "H 0.055 1.153 2.824", "H -1.155 2.181 -1.001", "H -0.515 1.414 0.195"], "intermediate 2": ["F -2.617 -2.421 0.299", "Si -1.444 -1.240 -0.168", "F -1.496 -0.553 1.339", "Si 0.115 -2.962 -0.541", "H -2.371 -0.637 -1.152", "O 1.849 0.268 0.664", "Cl 3.199 0.355 -0.369", "O 1.077 2.740 1.358", "O -0.913 2.651 -0.508", "O -0.185 0.062 -0.687", "H 1.457 -2.517 -1.002", "H 0.303 -3.749 0.711", "H -0.420 -3.904 -1.565", "H 1.792 3.368 1.177", "H 1.448 1.840 1.130", "H -1.768 2.772 -0.067", "H -0.232 2.807 0.196", "H -0.541 0.994 -0.703", "H 0.746 0.126 -0.111"], "held point 2": ["F -0.791 -2.368 -1.077", "Si 0.490 -1.436 -0.577", "F 1.660 -2.568 -0.675", "Si -0.128 -0.924 1.618", "H 0.588 -0.502 -1.706", "O -1.293 1.404 -0.277", "Cl -2.168 2.174 0.961", "O 2.409 -0.062 0.074", "O 1.160 2.291 -0.273", "O -2.951 -0.249 -1.519", "H 0.492 -1.969 2.484", "H 0.350 0.394 2.085", "H -1.599 -1.029 1.778", "H 2.057 0.865 -0.045", "H 3.114 -0.156 -0.585", "H 0.193 1.983 -0.247", "H 1.262 2.888 0.484", "H -2.516 -1.114 -1.462", "H -2.330 0.377 -1.041"], "intermediate 3": ["F 0.502 -1.072 1.643", "Si 0.050 -1.896 0.132", "F -0.379 -2.722 -1.356", "Si -2.076 -0.878 0.207", "H 0.310 -3.200 0.798", "O 0.495 2.582 -2.210", "Cl -0.909 1.613 -2.184", "O 0.598 1.586 2.109", "O 1.370 -1.139 -0.624", "O 1.903 1.517 -0.331", "H -3.034 -1.785 0.910", "H -2.666 -0.628 -1.141", "H -2.110 0.414 0.949", "H -0.300 1.938 2.019", "H 0.495 0.612 2.007", "H 1.442 -1.369 -1.562", "H 1.770 0.541 -0.444", "H 1.067 2.183 -1.460", "H 1.473 1.702 0.537"], "saddle 3": ["F -0.826 1.109 -3.487", "Si -0.278 1.101 -1.835", "F 1.242 1.534 -2.338", "Si -0.724 -1.210 -1.731", "H -1.228 2.186 -1.495", "O -1.228 0.972 1.740", "Cl -2.659 0.341 1.070", "O 0.339 1.228 -0.087", "O 2.175 -0.574 0.813", "O 0.283 -1.047 2.746", "H -0.430 -1.854 -0.423", "H 0.083 -1.925 -2.764", "H -2.154 -1.483 -2.053", "H -0.443 1.126 0.778", "H 1.081 0.618 0.166", "H 2.968 -0.173 1.200", "H 1.596 -0.803 1.583", "H -0.323 -0.314 2.457", "H 0.527 -0.832 3.658"]}, "run_times": ["search by a learned potential (OrbMol-v2) plus a model of solvation, 3 runs (11 to 19 atoms): 90 to 1,022 s each on 16 vCPUs (AMD EPYC, Intel Xeon).", "convergence of saddles, with the descents to their ends, by B3LYP-D4 in C-PCM water, in PySCF, 8 runs (19 atoms): 323 to 644 s each on 8 vCPUs (AMD EPYC, Intel Xeon).", "relaxation of the lowest candidates by B3LYP-D4 in C-PCM water, in PySCF, 6 runs (19 atoms): 34 to 471 s each on 8 vCPUs (AMD EPYC, Intel Xeon).", "vibrations by B3LYP-D4 in C-PCM water, in PySCF, 10 runs (19 atoms): 277 to 478 s each on 16 vCPUs (AMD EPYC, Intel Xeon).", "def2-TZVPD single points in PySCF, in four functionals in SMD water, and in ωB97M-V also in C-PCM and a vacuum, 18 runs (2 to 19 atoms): 9 to 708 s each on 4 vCPUs (AMD EPYC, Intel Xeon).", "search by a learned potential (OrbMol-v2) plus a model of solvation, 4 runs (2 to 9 atoms): 9 to 184 s each on 4 vCPUs (AMD EPYC).", "relaxation of the lowest candidates by B3LYP-D4 in C-PCM water, in PySCF, 5 runs (2 to 11 atoms): 16 to 142 s each on 4 vCPUs (AMD EPYC, Intel Xeon).", "vibrations by B3LYP-D4 in C-PCM water, in PySCF, 5 runs (2 to 11 atoms): 7 to 135 s each on 4 vCPUs (AMD EPYC)."]}